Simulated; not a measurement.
{"formula": "Sr5Mn5O13", "space_group": "P4/m", "property": "refractive index and optical absorption", "method": {"name": "r²SCAN+U by independent particles, moved to HSE06's gap, without excitons, local fields, phonons or spin–orbit coupling", "program": "dft", "known_error": "We have no test on magnets, and in our tests on 54 other crystals with direct gaps over 1.2 eV, it missed the refractive index measured below the gap by 3% on average."}, "notes": ["In a magnet one shift for all transitions is crude, and those within an ion's own shell, which colour many such crystals, are missing. Its magnetic order, with its orbitals, has less symmetry than the given structure, and so adds to any difference between polarisations. Domains, or warmth, would average that part out.", "The onsets share the error of HSE06's gap. In our tests on 44 magnetic insulators of 3d metals, HSE06 missed the measured gap, mostly an edge of absorption, by 0.7 eV on average, and was usually too wide.", "The remaining notes are on the crystal's structure and ground state.", "In our tests on oxides, the gap in r²SCAN with a U missed measured ones by 0.5 eV on average, and was about as often too wide as too narrow.", "r²SCAN+U can choose the wrong magnetic order, or give one to a crystal that really has none."], "caution": "Some of these results are doubtful; see the notes after them.", "structure": {"cell": {"a": 8.622, "c": 3.812}, "sites": [["Sr", "1a", 0, 0, 0], ["Sr", "4j", 0.2177, 0.3846, 0], ["Mn", "1d", 0.5, 0.5, 0.5], ["Mn", "4k", 0.0985, 0.6942, 0.5], ["O", "1c", 0.5, 0.5, 0], ["O", "4j", 0.0877, 0.6677, 0], ["O", "4k", 0.0981, 0.2136, 0.5], ["O", "4k", 0.2901, 0.5728, 0.5]], "relaxed_in": "r²SCAN+U (U = 1.7 eV on Mn)", "starting_structure": "a measured one from the Crystallography Open Database"}, "values": {"refractive_index_at_long_wavelengths": 2.39, "electronic_permittivity": 5.72, "refractive_index_at_589_nm": 2.94, "refractive_index_at_589_nm_by_polarisation": {"across c": 3.14, "along c": 2.5}, "birefringence_at_long_wavelengths": 0.256, "birefringence_at_589_nm": 1.101, "abbe_number": null, "onset_of_direct_absorption_at_1_per_μm_eV": 2.03, "onset_above_band_gap_eV": 0.01, "onset_of_direct_absorption_at_10_per_μm_eV": 2.35, "direct_absorption_at_589_nm_per_μm": 3.1, "efficiency_of_an_ideal_solar_cell_0.5_μm_thick_by_direct_absorption_percent": 21.7}, "ground_state": {"method": "r²SCAN+U", "program": "dft", "energy_above_hull_meV_per_atom": 4, "magnetic_order": "antiferromagnetic"}, "notes_on_the_results": {"notes": ["Every transition is moved up by 0.90 eV, which makes the least direct gap 2.03 eV, as in HSE06. That is also its band gap, to within 0.02 eV.", "The transition across r²SCAN+U's least direct gap is weak: its Kane energy 2|p|²/m is 0.25 eV, as a mean over polarisations (0.38 across c and 0.00 along c). No transition at that point up to 3.0 eV higher has a mean Kane energy of 1 eV.", "Some polarisation reaches 1 per μm at 2.03 eV, and at 2.40 eV all of them do, a spread of 0.37 eV. By axis, it is first reached at 2.03 eV across c and 2.40 eV along c.", "Up to 9 eV, the mean ε₂, smoothed, has peaks of 5.9 at 2.6 eV, 4.8 at 3.3 eV and 5.0 at 6.1 eV.", "Light of 589 nm lies above the direct gap, so the index there is the real part of a complex one, which we haven't tested and which can change fast with the wavelength. The mean index rises by 0.4768 from 656 to 486 nm, for an Abbe number of 4.1, which doesn't count, since the crystal absorbs at or near those wavelengths.", "Sunlight (AM1.5G) offers 14.1 mA/cm² above the band gap of 2.02 eV, of which a film 500 nm thick on a mirror, with no reflection at its front, absorbs 13.7. With only the radiative loss of a perfect absorber with that gap, a film's efficiency would be 21.7%.", "The order of its spins splits polarisations that the given structure makes alike, so the spread of the onsets is unsure, and the birefringence may owe something to that order."]}, "run_times": {"this_property": ["HSE06 single point with band energies (46 atoms, 18 k-points, bands at 4 k-points, spin-polarised): 1.7 min on 32 vCPUs (AMD EPYC).", "r²SCAN+U single point with independent-particle optics, 2 runs (46 atoms, 90 k-points, spin-polarised): 1.8 min (1 k-point for the optics, 157 empty bands) and 63 min (227 empty bands) on 16 vCPUs (AMD EPYC).", "Together these used 18 vCPU-hours."]}}